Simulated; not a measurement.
{"formula": "Zr4V3WFe4", "space_group": "Amm2", "property": "electric field gradients and quadrupole couplings", "method": {"name": "r²SCAN", "program": "dft", "known_error": "In our tests on 74 crystals, none a known magnet or with a U, 83 quadrupole couplings lay typically 10% from the measured ones, but small ones can be far off, and in four salts with nearly degenerate d orbitals Fe's Mössbauer splittings were mostly 1.6 to 3 times too large."}, "notes": ["The gradients are for atoms at rest. Vzz is the tensor's principal value of largest size. A coupling is the size of eQVzz/h, for the isotope's tabulated quadrupole moment Q (Stone, IAEA, INDC(NDS)-0833, 2021). A site's number counts its element's sites in the structure's order.", "Spin–orbit coupling is left out, which can move the gradients at and beside W. In our tests it moved some heavy elements' by next to nothing, and Bi's in Bi₂Se₃ by over half.", "We haven't compared a gradient at W with measurement, so the known error doesn't cover it.", "The gradients are those of the magnetic state, whose order, uneven filling of the orbitals or slight distortion can give a site a gradient or an asymmetry that the structure's symmetry forbids. Where it makes a site's atoms differ, the largest is given. An NQR line leaves out the hyperfine field of that order, which would split it.", "The remaining notes are on the crystal's structure and ground state.", "r²SCAN puts the magnetic metals Cr, Fe and Co too low in energy beside many of their compounds, so one that has been made can seem unstable, most of all where that element is among its competing phases.", "r²SCAN can give a metal moments that are too large, or that the real one lacks, and can choose the wrong order."], "caution": "Some of these results are doubtful; see the notes after them.", "structure": {"cell": {"a": 8.442, "b": 5.151, "c": 8.858}, "sites": [["Zr", "4c", 0.1855, 0, 0], ["Zr", "4c", 0.3059, 0, 0.3307], ["V", "2a", 0, 0, 0.506], ["V", "4e", 0.5, 0.2508, 0.5813], ["W", "2b", 0.5, 0, 0.834], ["Fe", "4c", 0.2446, 0, 0.6662], ["Fe", "4d", 0, 0.2483, 0.255]], "relaxed_in": "r²SCAN", "starting_structure": "a calculated one, made by putting other elements into a structure from the Materials Project or the Crystallography Open Database and relaxing it with the learned potential PET-OMat"}, "values": {"sites": {"Zr1": {"Vzz_1e21_V_per_m2": 0.9, "asymmetry": 0.98, "isotope": "91Zr", "quadrupole_coupling_size_MHz": 3.83, "highest_NQR_line_MHz": 1.02}, "Zr2": {"Vzz_1e21_V_per_m2": 1.6, "asymmetry": 0.6, "isotope": "91Zr", "quadrupole_coupling_size_MHz": 6.82, "highest_NQR_line_MHz": 1.93}, "V1": {"Vzz_1e21_V_per_m2": -2.68, "asymmetry": 0.33, "Vzz_axis": "along c", "isotope": "51V", "quadrupole_coupling_size_MHz": 3.37, "highest_NQR_line_MHz": 0.715}, "V2": {"Vzz_1e21_V_per_m2": 1.11, "asymmetry": 0.22, "Vzz_axis": "at 76° to its shortest bond (to W)", "isotope": "51V", "quadrupole_coupling_size_MHz": 1.39, "highest_NQR_line_MHz": 0.296}, "W": {"Vzz_1e21_V_per_m2": -19.5, "asymmetry": 0.6}, "Fe1": {"Vzz_1e21_V_per_m2": -3.36, "asymmetry": 0.05}, "Fe2": {"Vzz_1e21_V_per_m2": -2.57, "asymmetry": 0.88}}}, "ground_state": {"method": "r²SCAN", "program": "dft", "energy_above_hull_meV_per_atom": 19, "magnetic_order": "antiferromagnetic"}, "notes_on_the_results": {"notes": ["By Löwdin's projections, V1's d orbitals hold 3.92 electrons, and dxy + dx²−y² − (dxz + dyz)/2 − dz² is −0.02, with z along the axis of Vzz; V2's d orbitals hold 4.00 electrons, and dxy + dx²−y² − (dxz + dyz)/2 − dz² is 0.00, with z along the axis of Vzz. These counts move charge from anions to cations, so they compare only between sites with like neighbours, and to about 0.03 electron. A positive imbalance makes Vzz more positive, but uneven p orbitals, which aren't counted, often outweigh it.", "At Zr1, Zr2, W, Fe1 and Fe2, a coarser mesh of k-points may change the gradient by up to a quarter, or by 0.04 × 10²¹ V/m² where it is small.", "Where the asymmetry is near 1, Vzz's sign and axis say little."]}, "run_times": {"this_property": ["r²SCAN single point with electric field gradients, 2 runs (24 atoms, spin-polarised): 4.2 min (300 k-points) and 6.0 min (588 k-points) on 16 vCPUs (AMD EPYC).", "r²SCAN single point (24 atoms, 256 k-points, spin-polarised): 4.2 min on 16 vCPUs (AMD EPYC).", "Together these used 3.9 vCPU-hours."]}}